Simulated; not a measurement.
{"formula": "NH4BeF3", "space_group": "P2_1/c", "property": "Bader charges", "method": {"name": "r²SCAN+rVV10, with Bader's analysis of the density", "program": "our DFT code", "known_error": "In our tests on over 100 crystals, our DFT code's and VASP's mean charges of an element differed by 0.01 e in the median, and by about 0.3 e at most, in perchlorates, where our DFT code's match a calculation with all the electrons."}, "notes": ["Sites are numbered by element in the order of the structure's list, and are given only where an element's atoms differ by 0.05 e or more.", "A Bader charge is not an oxidation state: in a salt it's usually smaller, and in an alloy it also counts how the atoms share the space.", "Our own script averages the atoms' charges, and gives any maximum of the density on a bond between two like atoms of a non-metal or metalloid to those atoms.", "The remaining notes are on the crystal's structure and ground state.", "The gap in r²SCAN+rVV10 is typically 20 to 30% too narrow, by our tests."], "values": {"mean_charges_e": {"N": -1.18, "H": 0.51, "Be": 1.78, "F": -0.88}, "charges_of_unlike_sites_e": {"H1": 0.52, "H2": 0.52, "H3": 0.48, "H4": 0.53}, "mean_basin_volumes_Å3": {"N": 15.9, "H": 2.5, "Be": 1.3, "F": 16.2}}, "structure": {"cell": {"a": 5.699, "b": 4.561, "c": 13.392, "beta": 114.58}, "sites": [["N", "4e", 0.1692, 0.2243, 0.3993], ["H", "4e", 0.0571, 0.0397, 0.3885], ["H", "4e", 0.0606, 0.0874, 0.8867], ["H", "4e", 0.2574, 0.2183, 0.347], ["H", "4e", 0.3141, 0.2279, 0.4782], ["Be", "4e", 0.4162, 0.1569, 0.1787], ["F", "4e", 0.1277, 0.2213, 0.1298], ["F", "4e", 0.4507, 0.738, 0.3934], ["F", "4e", 0.4539, 0.6848, 0.7056]], "relaxed_in": "r²SCAN+rVV10", "starting_structure": "a measured one from the Crystallography Open Database"}, "ground_state": {"method": "r²SCAN+rVV10", "program": "our DFT code", "energy_above_hull_meV_per_atom": 0, "magnetic_order": "none"}, "notes_on_the_results": {"notes": ["The basins leave out 4% of the cell, where the density is under 0.001 electrons per bohr³.", "The remaining notes are on the crystal's structure and ground state.", "Its volume ends 7% smaller than in the measured structure from which it began. The calculation leaves out thermal and zero-point expansion.", "The crystal's relaxation began in space group Pc with 36 atoms in the primitive cell, and ended within 0.03 Å of the higher symmetry of space group P2_1/c."]}, "run_times": {"this_property": ["Our DFT code, r²SCAN+rVV10 single point with Bader charges (36 atoms, 120 k-points): 18 s on 16 vCPUs (AMD EPYC)."]}}